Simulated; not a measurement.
{"material": "In(101) on LiF(110) (rock salt structure)", "family": "metal films on oxides and halides", "design": {"metal": "In(101)", "substrate": "LiF(110)"}, "interface": "In(101) on LiF(110) (rock salt structure)", "metal_structure": "body-centred tetragonal", "model": "A clean film on a clean face, at 0 K. It is strained to a common cell with at least six of its atoms to a layer, and never to a smaller one or a multiple of that, even where the two lattices match, so it usually meets the face at many different sites. The work of adhesion is the work to part them, or twice the metal's surface energy if that is less. The contact angle follows from it by the Young–Dupré equation.", "method": "r²SCAN+rVV10 with PAW at 450 eV, in the DFT code. The learned potential PET-MAD searched for the face's reconstruction and the film's placing, and DFT relaxed the lowest that it found, with the ceramic's lower half held and the film's outer layers rigid. There is no dipole correction. Each material's crystal and surface energy, and an insulator's band edges, were calculated once beforehand, and aren't among this design's timed runs.", "check_against_measurements": {"summary": "The work of adhesion was compared with published wetting, mostly read at second hand (Harding 1970, Ogino 1973, Li 1992, Gladkikh 2015, and others). Nearly all is of liquid drops, whose works were divided by 0.78, the median ratio of the liquids' measured tensions to the calculated surface energies. On 46 pairs, changes were 0.73 J/m² off, against 0.84 for predicting none, but changes of substrate alone were no better than predicting none, and Fe, Co and Ni on silica came out about 1 J/m² too low. So the least change is supported only for a change of metal. A single contact angle, fitted to all pairs, does better, at 0.60. Pairs that reacted in the laboratory were left out, though some are allowed here, such as Ti on MgO. The angle was not scored, and the height and the barrier are unchecked. Three pairs that were found later, on Y₂O₃ and BaTiO₃, were missed by 0.4 to 0.6 J/m², and leave those figures nearly as they are. Only 16 of the listed crystals were compared, so the rest are unchecked, as are films of Sb, Bi and compounds.", "properties": {"work of adhesion": {"bar": "missed, with an error in a change of 0.73 J/m² where at most 0.45 was allowed, and 73% of signs right where 80% were needed", "least_change_taken_as_resolved": "0.8 J/m²"}}, "failed": {"a work of adhesion's change between two substrates": "an error in a change of 0.68 J/m², against a bar of 0.45 and 0.60 for predicting no change"}}, "work_of_adhesion_J_per_m2": 0.35, "work_to_part_J_per_m2": 0.35, "work_to_part_before_sides_relax_J_per_m2": 0.38, "work_to_part_by_PET_MAD_J_per_m2": 0.21, "contact_angle_degrees": 109, "metal_surface_energy_J_per_m2": 0.52, "ceramic_surface_energy_mean_of_both_faces_J_per_m2": 1.05, "first_layer_above_highest_ceramic_atom_angstrom": 2.83, "first_layer_to_nearest_ceramic_atom": {"In–F": {"least_angstrom": 2.73, "mean_angstrom": 3.15}, "In–Li": {"least_angstrom": 3.2, "mean_angstrom": 3.27}}, "area_angstrom2": 67.0, "film_principal_strains": [0.029, -0.0211], "angle_as_laid_between_film_shortest_in_plane_bond_and_face_shortest_repeat_degrees": 31.2, "k_mesh": [5, 2, 1], "electron_barrier_with_HSE06_edges_eV": 5.72, "ceramic_HSE06_gap_on_its_mesh_eV": 11.8, "barrier_range_over_the_middle_atoms_eV": 0.23, "barrier_definition": "The bulk's HSE06 conduction edge, lined up on the electrostatic potential at the slab's middle atoms, less the slab's r²SCAN+rVV10 Fermi level. The range is the span of those atoms' line-ups. That span is between single sites of a thin, relaxed slab, and isn't the mean's error. In 101 test designs the innermost atoms alone moved the mean by at most about 0.25 eV.", "bulk_HSE06_and_r2SCAN_edges_seconds_on_16_CPUs": 9, "structure_relaxed_by_PET_MAD": {"cell_angstrom": [[-5.619, 0.0, 0.0], [-2.81, -11.92, 0.0], [0.0, 0.0, 28.95]], "elements": ["F", "F", "F", "F", "F", "F", "Li", "Li", "Li", "Li", "Li", "Li", "F", "F", "F", "F", "F", "F", "Li", "Li", "Li", "Li", "Li", "Li", "F", "F", "F", "F", "F", "F", "Li", "Li", "Li", "Li", "Li", "Li", "F", "F", "F", "F", "F", "F", "Li", "Li", "Li", "Li", "Li", "Li", "F", "F", "F", "F", "F", "F", "Li", "Li", "Li", "Li", "Li", "Li", "F", "F", "F", "F", "F", "F", "Li", "Li", "Li", "Li", "Li", "Li", "In", "In", "In", "In", "In", "In", "In", "In", "In", "In", "In", "In", "In", "In", "In", "In", "In", "In", "In", "In", "In", "In", "In", "In", "In", "In", "In", "In"], "positions_angstrom": [[-5.622, -5.959, 5.5], [-5.622, -1.986, 5.5], [-2.813, -5.959, 5.5], [-2.813, -1.986, 5.5], [-5.622, -9.932, 5.5], [-2.813, -9.932, 5.5], [-5.62, -7.953, 5.62], [-5.62, -3.98, 5.62], [-2.81, -7.953, 5.62], [-2.81, -3.98, 5.62], [-2.81, -0.006, 5.62], [-5.62, -0.006, 5.62], [-4.217, -7.945, 6.854], [-4.217, -3.972, 6.854], [-7.026, -7.945, 6.854], [-1.407, -3.972, 6.854], [-4.217, -11.918, 6.854], [-7.026, -11.918, 6.854], [-4.218, -5.962, 6.802], [-4.218, -1.989, 6.802], [-1.409, -5.962, 6.802], [-1.409, -1.989, 6.802], [-4.218, -9.935, 6.802], [-7.028, -9.935, 6.802], [-5.619, -5.96, 8.314], [-5.619, -1.987, 8.314], [-2.81, -5.96, 8.314], [-2.81, -1.987, 8.314], [-5.619, -9.933, 8.314], [-2.81, -9.933, 8.314], [-5.619, -7.946, 8.314], [-5.619, -3.973, 8.314], [-2.81, -7.946, 8.314], [-2.81, -3.973, 8.314], [-2.81, 0.0, 8.314], [0.0, 0.0, 8.314], [-4.214, -7.946, 9.714], [-4.214, -3.969, 9.721], [-7.022, -7.946, 9.736], [-1.404, -3.969, 9.746], [-1.405, -0.004, 9.721], [-4.214, -0.002, 9.744], [-4.213, -5.958, 9.646], [-4.214, -1.985, 9.652], [-1.405, -5.961, 9.648], [-1.404, -1.987, 9.652], [-4.212, -9.937, 9.647], [-7.024, -9.932, 9.645], [-5.621, -5.963, 11.155], [-5.617, -1.988, 11.183], [-2.805, -5.96, 11.154], [-2.809, -1.982, 11.183], [-5.62, -9.927, 11.154], [-2.807, -9.93, 11.153], [-5.591, -7.947, 11.166], [-5.609, -3.976, 11.178], [-2.829, -7.946, 11.161], [-2.82, -3.978, 11.178], [-2.805, 0.005, 11.18], [-0.009, 0.007, 11.18], [-4.199, -7.943, 12.512], [-4.216, -3.99, 12.514], [-7.056, -7.946, 12.574], [-1.433, -3.995, 12.601], [-4.218, -11.902, 12.513], [-7.053, -11.889, 12.598], [-4.211, -5.953, 12.39], [-4.206, -2.049, 12.396], [-1.394, -5.991, 12.348], [-1.396, -1.912, 12.393], [-4.212, -9.935, 12.392], [-7.014, -9.91, 12.345], [-7.939, -7.944, 14.978], [-10.695, -9.659, 15.579], [-10.404, -12.987, 15.521], [-10.437, -16.222, 14.998], [-7.627, -11.531, 15.033], [-7.598, -14.814, 15.558], [-13.561, -18.183, 15.585], [-6.907, -9.696, 18.114], [-9.605, -11.417, 18.121], [-9.652, -14.866, 18.137], [-9.728, -18.241, 18.123], [-12.448, -13.06, 18.14], [-12.423, -16.527, 18.109], [-9.65, -8.014, 18.102], [-5.846, -8.059, 20.751], [-8.655, -9.761, 20.751], [-8.655, -13.167, 20.751], [-8.655, -16.573, 20.751], [-11.465, -11.464, 20.751], [-11.465, -14.87, 20.751], [-11.465, -18.276, 20.751], [-7.81, -8.224, 23.45], [-10.619, -9.927, 23.45], [-10.619, -13.332, 23.45], [-10.619, -16.738, 23.45], [-7.81, -11.63, 23.45], [-7.81, -15.035, 23.45], [-13.429, -18.441, 23.45]]}, "structure_relaxed_by_DFT": {"cell_angstrom": [[-5.619, 0.0, 0.0], [-2.81, -11.92, 0.0], [0.0, 0.0, 28.95]], "elements": ["F", "F", "F", "F", "F", "F", "Li", "Li", "Li", "Li", "Li", "Li", "F", "F", "F", "F", "F", "F", "Li", "Li", "Li", "Li", "Li", "Li", "F", "F", "F", "F", "F", "F", "Li", "Li", "Li", "Li", "Li", "Li", "F", "F", "F", "F", "F", "F", "Li", "Li", "Li", "Li", "Li", "Li", "F", "F", "F", "F", "F", "F", "Li", "Li", "Li", "Li", "Li", "Li", "F", "F", "F", "F", "F", "F", "Li", "Li", "Li", "Li", "Li", "Li", "In", "In", "In", "In", "In", "In", "In", "In", "In", "In", "In", "In", "In", "In", "In", "In", "In", "In", "In", "In", "In", "In", "In", "In", "In", "In", "In", "In"], "positions_angstrom": [[-5.622, -5.959, 5.5], [-5.622, -1.986, 5.5], [-2.813, -5.959, 5.5], [-2.813, -1.986, 5.5], [-5.622, -9.932, 5.5], [-2.813, -9.932, 5.5], [-5.62, -7.953, 5.62], [-5.62, -3.98, 5.62], [-2.81, -7.953, 5.62], [-2.81, -3.98, 5.62], [-2.81, -0.006, 5.62], [-5.62, -0.006, 5.62], [-4.217, -7.945, 6.854], [-4.217, -3.972, 6.854], [-7.026, -7.945, 6.854], [-1.407, -3.972, 6.854], [-4.217, -11.918, 6.854], [-7.026, -11.918, 6.854], [-4.218, -5.962, 6.802], [-4.218, -1.989, 6.802], [-1.409, -5.962, 6.802], [-1.409, -1.989, 6.802], [-4.218, -9.935, 6.802], [-7.028, -9.935, 6.802], [-5.619, -5.96, 8.314], [-5.619, -1.987, 8.314], [-2.81, -5.96, 8.314], [-2.81, -1.987, 8.314], [-5.619, -9.933, 8.314], [-2.81, -9.933, 8.314], [-5.619, -7.946, 8.314], [-5.619, -3.973, 8.314], [-2.81, -7.946, 8.314], [-2.81, -3.973, 8.314], [-2.81, 0.0, 8.314], [0.0, 0.0, 8.314], [-4.212, -7.948, 9.682], [-4.212, -3.973, 9.689], [-7.021, -7.948, 9.696], [-1.403, -3.973, 9.701], [-1.403, -0.003, 9.688], [-4.212, -0.004, 9.7], [-4.213, -5.959, 9.673], [-4.214, -1.99, 9.677], [-1.404, -5.96, 9.668], [-1.404, -1.986, 9.676], [-4.213, -9.937, 9.673], [-7.023, -9.936, 9.669], [-5.615, -5.965, 11.133], [-5.613, -1.994, 11.15], [-2.798, -5.964, 11.132], [-2.804, -1.987, 11.15], [-5.615, -9.934, 11.132], [-2.798, -9.935, 11.132], [-5.605, -7.951, 11.179], [-5.617, -3.978, 11.194], [-2.817, -7.951, 11.165], [-2.81, -3.978, 11.181], [-2.806, -0.002, 11.193], [-0.0, -0.002, 11.18], [-4.202, -7.95, 12.447], [-4.207, -3.985, 12.461], [-7.033, -7.952, 12.493], [-1.418, -3.99, 12.508], [-4.206, -11.917, 12.458], [-7.034, -11.91, 12.503], [-4.203, -5.972, 12.403], [-4.202, -2.018, 12.41], [-1.387, -5.979, 12.372], [-1.393, -1.963, 12.41], [-4.203, -9.932, 12.402], [-7.006, -9.932, 12.376], [-7.739, -7.983, 15.127], [-10.568, -9.719, 15.507], [-10.571, -13.097, 15.496], [-10.572, -16.418, 15.103], [-7.749, -11.48, 15.152], [-7.755, -14.831, 15.502], [-13.372, -18.198, 15.513], [-6.842, -9.654, 18.008], [-9.565, -11.385, 18.027], [-9.631, -14.843, 18.049], [-9.654, -18.193, 18.003], [-12.447, -13.035, 18.044], [-12.374, -16.504, 18.036], [-9.578, -7.983, 18.026], [-5.876, -8.045, 20.617], [-8.686, -9.748, 20.617], [-8.686, -13.153, 20.617], [-8.686, -16.559, 20.617], [-11.495, -11.45, 20.617], [-11.495, -14.856, 20.617], [-11.495, -18.262, 20.617], [-7.84, -8.21, 23.316], [-10.65, -9.913, 23.316], [-10.65, -13.319, 23.316], [-10.65, -16.724, 23.316], [-7.84, -11.616, 23.316], [-7.84, -15.021, 23.316], [-13.459, -18.427, 23.316]]}, "run_times": ["search of a film's placings with PET-MAD (100 atoms): 50 s on 16 vCPUs (Intel Xeon).", "r²SCAN+rVV10 relaxation of a slab, 5 runs (28 to 100 atoms): 33 to 244 s each on 16 vCPUs (AMD EPYC, Intel Xeon).", "r²SCAN+rVV10 levels of a slab (100 atoms): 56 s on 16 vCPUs (Intel Xeon)."]}